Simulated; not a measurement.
{"material": "amorphous Sb₅₇S₄₃", "family": "selector and phase-change alloys", "design": {"base": "Sb", "second": "S", "second_percent": 43, "third": null, "third_percent": 0, "fourth": null, "fourth_percent": 0}, "nominal_atomic_percent": {"S": 43.0, "Sb": 57.0}, "method": "A learned potential (a NEP) cooled 6 melts of about 100 atoms (starting temperature 1200 K) at 0.7 K/ps, under 0.3 GPa, and another, PET-MAD, annealed them. r²SCAN+rVV10 then relaxed each glass's atoms and volume at 0 K. The melts were cooled under a load, which was chosen to bring six trial glasses near their measured densities. So fast a quench leaves more disorder than a real glass has, and the composition may really crystallise or unmix. The cells were relaxed in r²SCAN+rVV10 at one k-point, without spin, first by VASP and then more tightly by our DFT code, which moved a cell's atoms by up to 0.09 Å. The density, the neighbours, the spectrum and HSE06's levels are our DFT code's, of the cells as it left them. The moduli, the formation energy and any dielectric constant are VASP's, of the cells as VASP had left them. A cell counts as relaxed if no force is over 0.15 eV/Å. A learned potential proposes how the ions follow a strain or a field, and directions in which it slides are pinned. That can leave one cell's modulus a fifth too high. The moduli are Voigt's averages, an upper bound. Neighbours are counted within 0.4 Å of the sum of their covalent radii but not across four-membered rings, and their means are over the atoms. The mean bond length averages each kind of bond's median. The formation energy is from the elements' crystals and molecules, whose runs had their own cutoff and k-meshes, with no correction. The electrons' responses are plain r²SCAN's. The spectrum is our DFT code's, of independent electrons on a 2×2×2 mesh, with the empty bands raised by HSE06's shift. Tauc's line is fitted where α is 100,000 to 400,000 per cm. The index is at 1550 nm, from that spectrum alone. The index leaves out the defects' absorption, below the Tauc gap or under 0.25 eV in r²SCAN. From that cut up to the foot of the range of Tauc's fit, or to 0.2 eV above the cut if that is higher, ε₂ is capped by a curve of Tauc's form, (1 − cut/E)², which is scaled to meet the spectrum there, so that ε₂ falls to zero with no step. That shape is a choice. The index's standard error holds the cut and the cap still. A nearly gapless cell's index can be a fifth from the others'. In plain r²SCAN the mean gap of the cells is 0.66 eV at Γ, but 0.47 eV on the spectrum's mesh, so a gap at Γ can overstate a cell's band gap.", "check_against_measurements": {"summary": "Against measurements on chalcogenide films and glasses, this method's mean error, and its root-mean-square error in a change, were: density 3% low and 4% (32 cases, and 1 with no value); Young's modulus 14% low and 20% (32 cases); index 7% high and 11% (18 cases); dielectric constant κ 4% high and 24% (8 cases, and 2 with no value); Tauc gap 22% low and 29% (27 cases). Over amorphous materials of all sorts, they were 1% high and 2% for 50 bond lengths, and 1% high and 13% for 53 coordination numbers. Between like materials the Tauc gap did no better than predicting no change. There were too few cases to judge dielectric constant κ. No formation energy or thermal conductivity was compared. The check didn't have the cap on the spectrum, or our DFT code's relaxation, spectra and levels, so the errors with those are untested.", "properties": {"density": {"bar": "met", "least_change_taken_as_resolved": "10%"}, "Young's modulus": {"bar": "missed, with an error in a change of 20%, against a bar of 13% and 44% for predicting no change", "least_change_taken_as_resolved": "22%"}, "refractive index": {"bar": "missed, with an error in a change of 11%, against a bar of 3.5% and 22% for predicting no change", "least_change_taken_as_resolved": "13%"}, "mean bond length": {"bar": "missed, with an error in a change of 2.7% among films, against a bar of 2% and 22% for predicting no change", "least_change_taken_as_resolved": "4%"}, "mean coordination number": {"bar": "missed, with an error in a change of 13% (15% among films), against a bar of 10% and 69% for predicting no change", "least_change_taken_as_resolved": "17%"}}, "failed": {"Tauc gap, between like materials": "an error in a change of 29%, against a bar of 9% and 24% for predicting no change"}}, "density_g_per_cm3": {"mean": 4.769, "standard_error": 0.011, "cells": 6}, "youngs_modulus_gpa": null, "refractive_index": {"mean": 3.713, "standard_error": 0.039, "cells": 6}, "static_dielectric_constant": {"mean": 26.424, "standard_error": 2.082, "cells": 2}, "tauc_gap_ev": {"mean": 0.858, "standard_error": 0.054, "cells": 6}, "mean_coordination": {"mean": 2.643, "standard_error": 0.017, "cells": 6}, "mean_bond_length_angstrom": {"mean": 2.635, "standard_error": 0.003, "cells": 6}, "formation_energy_ev_per_atom": {"mean": -0.093, "standard_error": 0.003, "cells": 6}, "reuss_lower_bound_on_youngs_modulus_gpa": null, "neighbours": {"S": {"Sb": {"number": 2.039, "median_distance_angstrom": 2.498}}, "Sb": {"S": {"number": 1.538, "median_distance_angstrom": 2.498}, "Sb": {"number": 1.561, "median_distance_angstrom": 2.905}}}, "spectrum": {"note": "Near and below the gap it includes the defect states that so fast a quench leaves. There one cell's transition can dominate, and so coarse a mesh can exaggerate it. Points that those lowest transitions dominate are left out.", "photon_energy_ev": [0.9, 1.4, 1.9, 2.4, 2.9, 3.4, 3.9], "epsilon_2": [1.734, 4.722, 8.68, 11.271, 13.308, 13.991, 13.52]}, "each_cells_hse06_gap_between_levels_at_gamma_ev": [0.395, 0.908, 0.985, 0.764, 1.162, 1.051], "hse06_shift_of_the_spectrum_ev": 0.291, "each_cells_refractive_index": [3.85, 3.728, 3.63, 3.791, 3.659, 3.613], "notes_on_the_results": {"why_null": "Values of youngs_modulus_gpa and reuss_lower_bound_on_youngs_modulus_gpa that aren't known to be sound are left out.", "remarks": ["Cell 1 gave no response to a field. As VASP had left it, its gap in r²SCAN is under 0.25 eV, which is too narrow for a finite field.", "Cell 3 gave no response to a field. The electrons didn't reach self-consistency.", "HSE06's highest filled and lowest empty levels at Γ may be a defect's.", "HSE06's shift is how much further apart it puts the six levels on each side of the gap, on average, than r²SCAN does.", "Tauc's line is fitted to the cells' mean r²SCAN spectrum of independent electrons, raised by HSE06's shift, where α is 100,000 to 400,000 cm⁻¹.", "The cells that have a spectrum have a mean density of 4.769 g/cm³.", "The index depends on the place and the shape of its cut. With a linear ramp from 0.2 eV below the cut to 0.2 eV above it, in place of the cap, it would be 3.806."]}, "run_times": ["melt and quench on a learned NEP in LAMMPS, and an anneal on PET-MAD-S 1.6, 6 runs (98 to 102 atoms): 1,175 to 1,272 s each on 4 vCPUs (AMD EPYC).", "r²SCAN+rVV10 relaxation in our DFT code, 6 runs (98 to 102 atoms): 46 to 95 s each on 8 vCPUs (AMD EPYC).", "r²SCAN optical spectrum and HSE06 levels in our DFT code, 6 runs (98 to 102 atoms): 80 to 160 s each on 16 vCPUs (AMD EPYC)."]}